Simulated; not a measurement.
{"formula": "Rh2Si", "space_group": "Fm-3m", "property": "band gap", "method": {"name": "HSE06, without phonons or spin–orbit coupling", "program": "dft", "known_error": "In our tests HSE06 closed several narrow gaps, of up to 0.3 eV, and an optical one of 0.75 eV. A zero can also be false where the real crystal has a lower symmetry."}, "values": {"band_gap_eV": 0.0}, "structure": {"cell": {"a": 5.572}, "sites": [["Rh", "8c", 0.25, 0.25, 0.25], ["Si", "4a", 0, 0, 0]], "relaxed_in": "r²SCAN", "starting_structure": "a calculated one from the Alexandria database"}, "ground_state": {"method": "r²SCAN", "program": "dft", "energy_above_hull_meV_per_atom": 0, "band_gap_eV": 0.0, "magnetic_order": "none"}, "run_times": {"this_property": ["HSE06 single point with band energies (3 atoms, 7×7×7 k-mesh, bands at 4 k-points): 5 s on 16 vCPUs (AMD EPYC)."]}}